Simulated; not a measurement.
{"material": "PbSnO₃/Sr₀.₅Pb₀.₅HfO₃ on PbSnO₃(001)", "family": "junctions of perovskite oxides", "design": {"substrate": "PbSnO3", "face": "001", "first": "PbSnO3", "second": "Sr0.5Pb0.5HfO3"}, "junction": "PbSnO₃/Sr₀.₅Pb₀.₅HfO₃ on PbSnO₃(001)", "structure": "perovskite", "substrate": "PbSnO₃", "face": "(001)", "method": {"program": "dft", "version": "0.2.0 for most permittivities and relaxations of superlattices", "settings": "PAW at 520 eV. Each layer is relaxed in r²SCAN as a strained bulk crystal. Its band edges are those of a dielectric-dependent hybrid, which is PBE0 with its share of exact exchange set once to the inverse of the layer's electronic permittivity in r²SCAN. r²SCAN adds the shifts from a finer k-mesh and from spin–orbit coupling. The potentials at the atoms of an r²SCAN superlattice line up the two layers, whose middles are held while the interfaces relax, and the barriers are the mean of its two interfaces'."}, "check_against_measurements": {"summary": "The barrier for holes was compared with five measured junctions (Schafranek et al., 2011; Treske et al., 2015; Baniecki et al., 2017; Kim et al., 2019; Hoffmann et al., 2026), which are too few for a verdict. Two of the five are photoemission values that their authors think 0.3 and 0.4 eV too small, and two more junctions were left out since laboratories disagree. Its mean error was 0.58 eV in a value, more than the measured values' mean size of 0.34 eV, and 0.43 eV in a change between two junctions, which beats predicting no change (0.73 eV) only through one of the five. Two barriers calculated as 1.1 eV were measured as 0.16 and 0.30 eV, and one calculated as −0.54 eV as 0.15 eV. HSE06, which hadn't been chosen beforehand, did better on the same five, with 0.37 eV in a value and 0.16 eV in a change. The barrier for electrons did worse than predicting no change, with a mean error of 1.2 eV on six junctions, whose values were derived from valence offsets and gaps, or from tunnelling fits that their authors call underestimates (Kim et al., 2017 and 2019; Cho et al., 2021). Alloys and the gaps are unchecked.", "properties": {"barrier for holes": {"bar": "missed, with too few cases, an error in a change of 0.43 eV, against a bar of 0.35 and 0.73 for predicting no change, and an error in a value of 0.58 eV, against a bar of 0.17", "least_change_taken_as_resolved": "0.75 eV"}}, "failed": {"barrier for electrons": "an error in a change of 0.83 eV, against a bar of 0.13 and 0.27 for predicting no change"}}, "warnings": "An alloy is one small ordered cell, the interfaces are undoped, and the atoms don't vibrate. Whether a layer could be grown, or would relax its strain, separate or take another structure, is untested. Each bulk layer keeps a centre of inversion, so a ferroelectric is calculated unpolarised. The superlattice's free planes can polarise. In five junctions with a titanate, barring their moves in the plane changed the r²SCAN line-up by up to 0.05 eV. Relaxed in the DFT code's r²SCAN, eleven alloys' lattice constants lay from 0.1% below to 0.8% above the interpolated ones, so an alloy's strains can be out by that much. Two B cations in equal amounts are in rock-salt order, whose gap may be far from a random alloy's. The layers share an AO plane at one interface and a BO₂ plane at the other, and the barriers are the mean of the two. Those planes leave no charge even where the cations' valences differ, so any electron gas is left out.", "definitions": "The barrier for electrons is the second layer's conduction edge less the first's, and that for holes is the first's valence edge less the second's. Of the four methods, the last is the result, and the only one that the check against measurements speaks of. The substrate only sets the lattice in the plane. Strain is positive under tension, against a lattice that in an alloy is interpolated linearly between calculated ones.", "barriers_from_the_first_layer_into_the_second_eV": {"r²SCAN": {"electrons": 1.918, "holes": -0.27}, "HSE06": {"electrons": 1.953, "holes": -0.38}, "dielectric-dependent hybrid": {"electrons": 2.044, "holes": -0.236}, "that hybrid with spin–orbit coupling": {"electrons": 1.465, "holes": -0.257}}, "calculated_alignment": "staggered (type II)", "layers": [{"material": "PbSnO₃", "is_an_ordered_model_of_an_alloy": false, "strains_along_the_cell_vectors_in_the_plane_percent": [0.0, 0.0], "principal_strains_in_the_plane_percent": [0.0, 0.0], "strain_along_the_growth_percent": -0.24, "mean_bonds_A": {"Sn–O": 2.066}, "mean_B_O_B_angles_degrees": {"in the plane": 160.4, "across the plane": 159.3}, "electronic_permittivity_r2scan": 5.58, "share_of_exact_exchange": 0.179, "orbitals_of_the_edges_r2scan": {"valence": {"O 2p": 0.794, "Pb 6s": 0.194, "Pb 6p": 0.005}, "conduction": {"O 2s": 0.125, "O 2p": 0.263, "Sn 5s": 0.56, "Pb 6s": 0.045, "Pb 6p": 0.006}}, "gap_eV": {"r²SCAN": 2.191, "HSE06": 2.878, "dielectric-dependent hybrid": 3.022, "that hybrid with spin–orbit coupling": 3.003}, "structure_before_relaxing_A": {"symbols": ["O", "O", "O", "O", "O", "O", "O", "O", "O", "O", "O", "O", "Sn", "Sn", "Sn", "Sn", "Pb", "Pb", "Pb", "Pb"], "cell": [[5.759, 0.0, 0.0], [0.0, 5.759, 0.0], [0.0, 0.0, 8.144]], "positions": [[1.295775, 1.583725, -0.203611], [4.175275, 1.295775, 0.203611], [1.583725, 4.463225, -0.203611], [4.463225, 4.175275, 0.203611], [0.287934, 0.0, 2.036], [2.591566, 2.8795, 2.036], [1.295775, 1.583725, 4.275611], [4.175275, 1.295775, 3.868389], [1.583725, 4.463225, 4.275611], [4.463225, 4.175275, 3.868389], [-0.287934, 0.0, 6.108], [3.167434, 2.8795, 6.108], [0.0, 0.0, 0.0], [2.8795, 2.8795, 0.0], [0.0, 0.0, 4.072], [2.8795, 2.8795, 4.072], [2.8795, 0.0, 2.036], [0.0, 2.8795, 2.036], [2.8795, 0.0, 6.108], [0.0, 2.8795, 6.108]]}, "structure_after_relaxing_A": {"symbols": ["O", "O", "O", "O", "O", "O", "O", "O", "O", "O", "O", "O", "Sn", "Sn", "Sn", "Sn", "Pb", "Pb", "Pb", "Pb"], "cell": [[5.759, 0.0, 0.0], [0.0, 5.759, 0.0], [0.0, 0.0, 8.124748]], "positions": [[1.300225, 1.57681, 7.831419], [4.179725, 1.30269, 0.293329], [1.579275, 4.45631, 7.831419], [4.458775, 4.18219, 0.293329], [0.369822, 0.029134, 2.031187], [2.509678, 2.908634, 2.031187], [1.300225, 1.57681, 4.355703], [4.179725, 1.30269, 3.769045], [1.579275, 4.45631, 4.355703], [4.458775, 4.18219, 3.769045], [5.389178, -0.029134, 6.093561], [3.249322, 2.850366, 6.093561], [0.0, -0.0, 0.0], [2.8795, 2.8795, 0.0], [0.0, -0.0, 4.062374], [2.8795, 2.8795, 4.062374], [2.92934, -0.06949, 2.031187], [-0.04984, 2.81001, 2.031187], [2.82966, 0.06949, 6.093561], [0.04984, 2.94899, 6.093561]]}}, {"material": "Sr₀.₅Pb₀.₅HfO₃", "is_an_ordered_model_of_an_alloy": true, "strains_along_the_cell_vectors_in_the_plane_percent": [-0.66, -0.66], "principal_strains_in_the_plane_percent": [-0.66, -0.66], "strain_along_the_growth_percent": 0.48, "mean_bonds_A": {"Hf–O": 2.081}, "mean_B_O_B_angles_degrees": {"in the plane": 157.6, "across the plane": 159.5}, "electronic_permittivity_r2scan": 4.86, "share_of_exact_exchange": 0.206, "orbitals_of_the_edges_r2scan": {"valence": {"O 2p": 0.762, "Pb 6s": 0.231}, "conduction": {"O 2s": 0.108, "O 2p": 0.125, "Hf 5s": 0.006, "Hf 6s": 0.014, "Hf 5d": 0.082, "Sr 5s": 0.074, "Pb 6p": 0.586}}, "gap_eV": {"r²SCAN": 3.839, "HSE06": 4.451, "dielectric-dependent hybrid": 4.829, "that hybrid with spin–orbit coupling": 4.212}, "structure_before_relaxing_A": {"symbols": ["O", "O", "O", "O", "O", "O", "O", "O", "O", "O", "O", "O", "Hf", "Hf", "Hf", "Hf", "Sr", "Pb", "Sr", "Pb"], "cell": [[5.759, 0.0, 0.0], [0.0, 5.759, 0.0], [0.0, 0.0, 8.230413]], "positions": [[1.295775, 1.583725, -0.205765], [4.175275, 1.295775, 0.205765], [1.583725, 4.463225, -0.205765], [4.463225, 4.175275, 0.205765], [0.287943, 0.0, 2.057603], [2.591557, 2.8795, 2.057603], [1.295775, 1.583725, 4.320972], [4.175275, 1.295775, 3.909441], [1.583725, 4.463225, 4.320972], [4.463225, 4.175275, 3.909441], [-0.287943, 0.0, 6.17281], [3.167443, 2.8795, 6.17281], [0.0, 0.0, 0.0], [2.8795, 2.8795, 0.0], [0.0, 0.0, 4.115207], [2.8795, 2.8795, 4.115207], [2.8795, 0.0, 2.057603], [0.0, 2.8795, 2.057603], [2.8795, 0.0, 6.17281], [0.0, 2.8795, 6.17281]]}, "structure_after_relaxing_A": {"symbols": ["O", "O", "O", "O", "O", "O", "O", "O", "O", "O", "O", "O", "Hf", "Hf", "Hf", "Hf", "Sr", "Pb", "Sr", "Pb"], "cell": [[5.759, 0.0, 0.0], [0.0, 5.759, 0.0], [0.0, 0.0, 8.237754]], "positions": [[1.256334, 1.624561, 7.920476], [4.091348, 1.21388, 0.232377], [1.667652, 4.54512, 8.005377], [4.502666, 4.134439, 0.317277], [0.366444, 0.081174, 2.059438], [2.512485, 2.91563, 2.059438], [1.256334, 1.624561, 4.436154], [4.091348, 1.21388, 3.8865], [1.667652, 4.54512, 4.351253], [4.502666, 4.134439, 3.8016], [5.392556, -0.081174, 6.178315], [3.246515, 2.84337, 6.178315], [-0.0, 0.0, 0.0], [2.8795, 2.8795, 0.0], [-0.0, 0.0, 4.118877], [2.8795, 2.8795, 4.118877], [2.904316, -0.132151, 2.059438], [-0.022449, 2.791034, 2.059438], [2.854684, 0.132151, 6.178315], [0.022449, 2.967966, 6.178315]]}}], "superlattice": {"thicknesses_A": {"PbSnO₃": 22.3, "Sr₀.₅Pb₀.₅HfO₃": 26.8}, "atoms_held": [1, 3, 6, 8, 11, 14, 17, 20, 23, 26, 29, 31, 34, 36, 39, 42, 45, 48, 51, 53, 56, 59, 63, 66, 70, 73, 76, 79, 82, 85, 89, 92, 95, 98, 102, 105, 108, 111, 115, 118], "structure_before_relaxing_A": {"symbols": ["O", "O", "O", "O", "O", "O", "O", "O", "O", "O", "O", "O", "O", "O", "O", "O", "O", "O", "O", "O", "O", "O", "O", "O", "O", "O", "O", "O", "O", "O", "O", "O", "O", "Sn", "Sn", "Sn", "Sn", "Sn", "Sn", "Sn", "Sn", "Sn", "Sn", "Sn", "Pb", "Pb", "Pb", "Pb", "Pb", "Pb", "Pb", "Pb", "Pb", "Pb", "Pb", "O", "O", "O", "O", "O", "O", "O", "O", "O", "O", "O", "O", "O", "O", "O", "O", "O", "O", "O", "O", "O", "O", "O", "O", "O", "O", "O", "O", "O", "O", "O", "O", "O", "O", "O", "O", "O", "O", "O", "Hf", "Hf", "Hf", "Hf", "Hf", "Hf", "Hf", "Hf", "Hf", "Hf", "Hf", "Hf", "Hf", "Sr", "Sr", "Sr", "Pb", "Pb", "Pb", "Sr", "Sr", "Sr", "Sr", "Pb", "Pb", "Pb"], "cell": [[5.759, 0.0, 0.0], [0.0, 5.759, 0.0], [0.0, 0.0, 49.115758]], "positions": [[1.300225, 1.57681, 48.822428], [1.300225, 1.57681, 7.831419], [1.300225, 1.57681, 15.956167], [4.179725, 1.30269, 8.418077], [4.179725, 1.30269, 16.542825], [1.579275, 4.45631, 48.822428], [1.579275, 4.45631, 7.831419], [1.579275, 4.45631, 15.956167], [4.458775, 4.18219, 8.418077], [4.458775, 4.18219, 16.542825], [0.369822, 0.029134, 2.031187], [0.369822, 0.029134, 10.155935], [0.369822, 0.029134, 18.280683], [2.509678, 2.908634, 2.031187], [2.509678, 2.908634, 10.155935], [2.509678, 2.908634, 18.280683], [1.300225, 1.57681, 4.355703], [1.300225, 1.57681, 12.480451], [1.300225, 1.57681, 20.605199], [4.179725, 1.30269, 3.769045], [4.179725, 1.30269, 11.893793], [4.179725, 1.30269, 20.018541], [1.579275, 4.45631, 4.355703], [1.579275, 4.45631, 12.480451], [1.579275, 4.45631, 20.605199], [4.458775, 4.18219, 3.769045], [4.458775, 4.18219, 11.893793], [4.458775, 4.18219, 20.018541], [5.389178, 5.729866, 6.093561], [5.389178, 5.729866, 14.218309], [3.249322, 2.850366, 6.093561], [3.249322, 2.850366, 14.218309], [3.249322, 2.850366, 22.343057], [0.0, 0.0, 0.0], [0.0, 0.0, 8.124748], [0.0, 0.0, 16.249496], [2.8795, 2.8795, 8.124748], [2.8795, 2.8795, 16.249496], [0.0, 0.0, 4.062374], [0.0, 0.0, 12.187122], [0.0, 0.0, 20.31187], [2.8795, 2.8795, 4.062374], [2.8795, 2.8795, 12.187122], [2.8795, 2.8795, 20.31187], [2.92934, 5.68951, 2.031187], [2.92934, 5.68951, 10.155935], [2.92934, 5.68951, 18.280683], [5.70916, 2.81001, 2.031187], [5.70916, 2.81001, 10.155935], [5.70916, 2.81001, 18.280683], [2.82966, 0.06949, 6.093561], [2.82966, 0.06949, 14.218309], [0.04984, 2.94899, 6.093561], [0.04984, 2.94899, 14.218309], [0.04984, 2.94899, 22.343057], [1.256334, 1.624561, 24.085218], [1.256334, 1.624561, 32.322972], [1.256334, 1.624561, 40.560726], [4.091348, 1.21388, 24.634873], [4.091348, 1.21388, 32.872627], [4.091348, 1.21388, 41.110381], [4.091348, 1.21388, 0.232377], [1.667652, 4.54512, 24.170119], [1.667652, 4.54512, 32.407873], [1.667652, 4.54512, 40.645627], [4.502666, 4.134439, 24.719773], [4.502666, 4.134439, 32.957527], [4.502666, 4.134439, 41.195281], [4.502666, 4.134439, 0.317277], [0.366444, 0.081174, 26.461934], [0.366444, 0.081174, 34.699688], [0.366444, 0.081174, 42.937442], [2.512485, 2.91563, 26.461934], [2.512485, 2.91563, 34.699688], [2.512485, 2.91563, 42.937442], [1.256334, 1.624561, 28.83865], [1.256334, 1.624561, 37.076404], [1.256334, 1.624561, 45.314158], [4.091348, 1.21388, 28.288996], [4.091348, 1.21388, 36.52675], [4.091348, 1.21388, 44.764504], [1.667652, 4.54512, 28.753749], [1.667652, 4.54512, 36.991503], [1.667652, 4.54512, 45.229257], [4.502666, 4.134439, 28.204096], [4.502666, 4.134439, 36.44185], [4.502666, 4.134439, 44.679604], [5.392556, 5.677826, 22.343057], [5.392556, 5.677826, 30.580811], [5.392556, 5.677826, 38.818565], [5.392556, 5.677826, 47.056319], [3.246515, 2.84337, 30.580811], [3.246515, 2.84337, 38.818565], [3.246515, 2.84337, 47.056319], [0.0, 0.0, 24.402496], [0.0, 0.0, 32.64025], [0.0, 0.0, 40.878004], [2.8795, 2.8795, 24.402496], [2.8795, 2.8795, 32.64025], [2.8795, 2.8795, 40.878004], [2.8795, 2.8795, 0.0], [0.0, 0.0, 28.521373], [0.0, 0.0, 36.759127], [0.0, 0.0, 44.996881], [2.8795, 2.8795, 28.521373], [2.8795, 2.8795, 36.759127], [2.8795, 2.8795, 44.996881], [2.904316, 5.626849, 26.461934], [2.904316, 5.626849, 34.699688], [2.904316, 5.626849, 42.937442], [5.736551, 2.791034, 26.461934], [5.736551, 2.791034, 34.699688], [5.736551, 2.791034, 42.937442], [2.854684, 0.132151, 22.343057], [2.854684, 0.132151, 30.580811], [2.854684, 0.132151, 38.818565], [2.854684, 0.132151, 47.056319], [0.022449, 2.967966, 30.580811], [0.022449, 2.967966, 38.818565], [0.022449, 2.967966, 47.056319]]}, "structure_after_relaxing_A": {"symbols": ["O", "O", "O", "O", "O", "O", "O", "O", "O", "O", "O", "O", "O", "O", "O", "O", "O", "O", "O", "O", "O", "O", "O", "O", "O", "O", "O", "O", "O", "O", "O", "O", "O", "Sn", "Sn", "Sn", "Sn", "Sn", "Sn", "Sn", "Sn", "Sn", "Sn", "Sn", "Pb", "Pb", "Pb", "Pb", "Pb", "Pb", "Pb", "Pb", "Pb", "Pb", "Pb", "O", "O", "O", "O", "O", "O", "O", "O", "O", "O", "O", "O", "O", "O", "O", "O", "O", "O", "O", "O", "O", "O", "O", "O", "O", "O", "O", "O", "O", "O", "O", "O", "O", "O", "O", "O", "O", "O", "O", "Hf", "Hf", "Hf", "Hf", "Hf", "Hf", "Hf", "Hf", "Hf", "Hf", "Hf", "Hf", "Hf", "Sr", "Sr", "Sr", "Pb", "Pb", "Pb", "Sr", "Sr", "Sr", "Sr", "Pb", "Pb", "Pb"], "cell": [[5.759, 0.0, 0.0], [0.0, 5.759, 0.0], [0.0, 0.0, 49.115758]], "positions": [[1.300933, 1.559591, 48.794082], [1.300225, 1.57681, 7.831419], [1.29372, 1.581368, 15.959861], [4.179725, 1.30269, 8.418077], [4.173881, 1.293687, 16.540916], [1.597726, 4.479903, 48.819683], [1.579275, 4.45631, 7.831419], [1.585207, 4.458831, 15.962668], [4.458775, 4.18219, 8.418077], [4.474386, 4.166138, 16.540538], [0.371238, 0.048113, 2.02576], [0.369822, 0.029134, 10.155935], [0.366547, 0.044336, 18.287098], [2.549721, 2.863412, 2.043909], [2.509678, 2.908634, 10.155935], [2.507818, 2.88713, 18.283203], [1.277511, 1.59895, 4.349324], [1.300225, 1.57681, 12.480451], [1.289144, 1.582072, 20.636463], [4.163466, 1.281853, 3.773811], [4.179725, 1.30269, 11.893793], [4.129122, 1.247495, 20.071921], [1.606409, 4.483722, 4.338739], [1.579275, 4.45631, 12.480451], [1.612832, 4.483276, 20.614393], [4.496239, 4.149896, 3.773227], [4.458775, 4.18219, 11.893793], [4.485047, 4.148435, 20.026131], [5.388941, 5.724341, 6.091702], [5.389178, 5.729866, 14.218309], [3.248466, 2.853074, 6.093017], [3.249322, 2.850366, 14.218309], [3.224672, 2.830961, 22.338574], [0.002747, -0.007335, -0.030709], [0.0, 0.0, 8.124748], [-0.000812, -0.003288, 16.251198], [2.8795, 2.8795, 8.124748], [2.881805, 2.877426, 16.250265], [0.002831, -0.000661, 4.058151], [0.0, 0.0, 12.187122], [0.002646, -0.01022, 20.322223], [2.880288, 2.88334, 4.065244], [2.8795, 2.8795, 12.187122], [2.877985, 2.883328, 20.314699], [2.913963, 5.731292, 2.018054], [2.92934, 5.68951, 10.155935], [2.921335, 5.694493, 18.298862], [5.714147, 2.805207, 2.039489], [5.70916, 2.81001, 10.155935], [5.715778, 2.795133, 18.273799], [2.832902, 0.073653, 6.09557], [2.82966, 0.06949, 14.218309], [0.045312, 2.952845, 6.093778], [0.04984, 2.94899, 14.218309], [0.050935, 2.95618, 22.327809], [1.259465, 1.626843, 24.109136], [1.256334, 1.624561, 32.322972], [1.255658, 1.623353, 40.562028], [4.094605, 1.217958, 24.633393], [4.091348, 1.21388, 32.872627], [4.089398, 1.211601, 41.108279], [4.154935, 1.254341, 0.201867], [1.669454, 4.547958, 24.178219], [1.667652, 4.54512, 32.407873], [1.666743, 4.54454, 40.644257], [4.500499, 4.141934, 24.711023], [4.502666, 4.134439, 32.957527], [4.502864, 4.132911, 41.192222], [4.490995, 4.156862, 0.240325], [0.361667, 0.079012, 26.458751], [0.366444, 0.081174, 34.699688], [0.361333, 0.07295, 42.938598], [2.51837, 2.919084, 26.458044], [2.512485, 2.91563, 34.699688], [2.513799, 2.91834, 42.934065], [1.256009, 1.627055, 28.833134], [1.256334, 1.624561, 37.076404], [1.253887, 1.623343, 45.296337], [4.090251, 1.214345, 28.289598], [4.091348, 1.21388, 36.52675], [4.086038, 1.205631, 44.763222], [1.668604, 4.547678, 28.749761], [1.667652, 4.54512, 36.991503], [1.668876, 4.543287, 45.223197], [4.504284, 4.135446, 28.204771], [4.502666, 4.134439, 36.44185], [4.50578, 4.127124, 44.687234], [5.399189, 5.708025, 22.341774], [5.394355, 5.679696, 30.579661], [5.392556, 5.677826, 38.818565], [5.389983, 5.680325, 47.050675], [3.24513, 2.844988, 30.579461], [3.246515, 2.84337, 38.818565], [3.226373, 2.832808, 47.051163], [0.004526, 0.003197, 24.405057], [0.0, 0.0, 32.64025], [-0.001268, -0.000471, 40.877083], [2.882821, 2.882113, 24.40275], [2.8795, 2.8795, 32.64025], [2.879707, 2.878641, 40.876611], [2.874927, 2.890493, -0.017929], [-0.000876, 0.002186, 28.520793], [0.0, 0.0, 36.759127], [0.001219, -0.000961, 44.994594], [2.881194, 2.881798, 28.519918], [2.8795, 2.8795, 36.759127], [2.878199, 2.874295, 44.991887], [2.904149, 5.63177, 26.458802], [2.904316, 5.626849, 34.699688], [2.902458, 5.624409, 42.935868], [5.741139, 2.798392, 26.453474], [5.736551, 2.791034, 34.699688], [5.738574, 2.794857, 42.939993], [2.857496, 0.13294, 22.3516], [2.854418, 0.132644, 30.579701], [2.854684, 0.132151, 38.818565], [2.852045, 0.126497, 47.046149], [0.023226, 2.967421, 30.578601], [0.022449, 2.967966, 38.818565], [0.021402, 2.968792, 47.067211]]}}, "run_times": ["r²SCAN relaxation of a strained layer in the DFT code, 4 runs (20 atoms): 55 to 134 s each on 16 vCPUs (AMD EPYC, Intel Xeon).", "r²SCAN bands and permittivity of a strained layer in the DFT code, 2 runs (20 atoms): 96 to 135 s each on 16 vCPUs (AMD EPYC).", "r²SCAN, HSE06, dielectric-dependent hybrid and spin–orbit levels of a strained layer in the DFT code, 2 runs (20 atoms): 162 to 180 s each on 16 vCPUs (AMD EPYC).", "r²SCAN relaxation of the superlattice (120 atoms): 230 s on 16 vCPUs (AMD EPYC)."]}